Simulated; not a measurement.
{"step": "CCHCH2CHC* → CCHCHCHC* + H*", "face": "Ir(111)", "about": "Part of a network of reactions for the thermal atomic layer deposition of Ir on itself. The slab was cut from the crystal at rev-vdW-DF2's lattice (a = 3.859 Å), and is 11.1 Å thick, with its lowest 67% of atoms held. In rev-vdW-DF2's tests of this slab with Cl, CO and an adatom, a finer k-mesh than the energies' moved an energy of adsorption by up to 0.02 eV (1.0%), a wider cell (where the site was the same) by 0.05 eV (2.3%), and more held layers by 0.06 eV (2.9%), where the percentages are of those energies' mean size.", "method": "Plane-wave PAW DFT in our DFT code. rev-vdW-DF2 made the structures and vibrations, from starts that learned potentials proposed, and r²SCAN+rVV10, optB88-vdW and RPBE are single points on those structures. optB88-vdW is close kin to rev-vdW-DF2, so their agreement shows little, and RPBE has no dispersion, so it binds large fragments too weakly. A star marks what is adsorbed. Each fragment is alone in its cell on a clean face, where a film that grows is crowded and rough. Energies are electronic, with no zero-point energy unless they say so. The slab is Ir96, with its lowest 64 atoms held, in a cell of 1.03 nm² by 27.5 Å, with a dipole correction. Its k-mesh is 2×2 shifted for structures and 3×3 shifted for energies, which are extrapolated from a Gaussian smearing of 0.2 eV. Each energy had a search for lower electronic states. rev-vdW-DF2's also tested for a magnet, and the other methods have spin only where it found one. Wavenumbers are with the slab held still, so by the reduced mass the stretch of a bond to one of its atoms is too low, by up to about half where that atom is much the lighter. Reactants and products are each at their lowest found, and apart, from runs that aren't among those timed here. Atoms count as bonded within 1.22 times the sum of their covalent radii plus 0.1 Å, and hollows of different stacking aren't told apart.", "search": "The learned potential PET-MAD began 18 scans and 40 guesses with the bonds half made, and refined the lowest, which it also tried at 24 other places. Another learned potential climbed from 32 copies of the lowest tops. DFT tried 2 of the lowest paths, and a lower one may exist. Moves between sites and conformers are taken to be faster than the step. One calculator jumped between all these structures, which is the likely cause of any warning on its trajectory's energy.", "known_errors": ["Against 15 barriers of small molecules on Ru, Rh, Ir and NiAl, derived from measurements (three are those of functionals that match molecular beams, one of them RPBE), the mean absolute error was 0.41 eV (46% of the mean size) in rev-vdW-DF2, 0.50 (55%) in r²SCAN+rVV10, 0.35 (39%) in optB88-vdW and 0.16 (18%) in RPBE. On average rev-vdW-DF2 put the 7 from the gas 0.56 eV (77%) too low, the 5 splittings on the surface 0.29 eV (31%) too low and the 3 recombinations 0.28 eV (22%) too high. In rev-vdW-DF2, 29 differences between them of over 0.2 eV (0.87 on average) were 58% off, and 86% had the right sign. So rev-vdW-DF2 missed our pass mark (0.2 eV and 25%, with differences under 50% off and 85% right in sign). RPBE met it. Trends between faces are barely tested. No measured case had a halogen, a precursor or a large ligand, or was on Mo or a silicide.", "A random 162 steps were searched again on PET-MAD alone, about three times as hard and from another seed. In rev-vdW-DF2 its top was over 0.1 eV lower (about 14% of a typical barrier) in 24, and that much higher in 11. Only 10 of the lower ones were converged saddles that lead to the products, and those were at most 0.5 eV lower.", "As a test of the program alone, VASP made r²SCAN+rVV10 single points on the same structures for 1099 steps of smaller fragments without spin. Its barriers differed from our DFT code's by a mean 0.004 eV (0.6% of their mean size), and by at most 0.03."], "outcome": "The top is a saddle that was converged on DFT's forces, with a negative curvature along its mode. DFT relaxations from its two sides gave the structures before and after it. Those could stop at 0.05 eV/Å, so either may be a shelf and no true minimum.", "top_above_the_reactants_eV": {"rev-vdW-DF2": 1.09, "r²SCAN+rVV10": 1.14, "optB88-vdW": 1.14, "RPBE": 1.23, "range": "0.14 eV, 12% of their mean size (0.05 eV without RPBE)"}, "reaction_energy_eV": {"rev-vdW-DF2": 0.12, "r²SCAN+rVV10": 0.12, "optB88-vdW": 0.09, "RPBE": 0.14, "range": "0.05 eV, 43% of their mean size (0.03 eV without RPBE)", "signs": "agree"}, "rates": {"about": "By transition-state theory, at kT/h over the highest in free energy of the top and the two sides, with no tunnelling, diffusion or count of equivalent paths. Where two fragments meet, a constant is per site, and is to be multiplied by both coverages. The adsorbate's atoms vibrate harmonically on a rigid slab, with imaginary modes and those under 50 cm⁻¹ raised to that, which understates the entropy of what is loosely bound.", "°C": [200, 300, 400], "forward": {"rev-vdW-DF2_zero_point_change_to_the_top_eV": -0.19, "rev-vdW-DF2_prefactor_over_the_top_at_300_°C_per_s": "7.5e+12", "log10_rate_constant_per_s": {"rev-vdW-DF2": [3.2, 5.0, 6.2], "r²SCAN+rVV10": [2.6, 4.5, 5.8], "optB88-vdW": [2.7, 4.5, 5.8], "RPBE": [1.7, 3.7, 5.1], "range": [1.5, 1.3, 1.1], "range_without_RPBE": [0.6, 0.5, 0.4]}}, "backward": {"rev-vdW-DF2_zero_point_change_to_the_top_eV": -0.05, "rev-vdW-DF2_prefactor_over_the_top_at_300_°C_per_s": "6.8e+11", "log10_rate_constant_per_s": {"rev-vdW-DF2": [2.0, 3.7, 4.9], "r²SCAN+rVV10": [1.5, 3.3, 4.5], "optB88-vdW": [1.2, 3.0, 4.3], "RPBE": [0.8, 2.7, 4.0], "range": [1.2, 1.0, 0.9], "range_without_RPBE": [0.8, 0.7, 0.6]}}}, "in_rev-vdW-DF2": {"apart": {"CCHCH2CHC*": "C to 3 Ir (×2); C to 1 Ir (×2)", "CCHCHCHC*": "C to 3 Ir (×2)", "H*": "H to 1 Ir"}, "along_the_path": {"before": {"eV_against_the_top_on_the_structures_mesh": -1.08, "parting_C4–H6_Å": 1.1, "bonded": "C to 3 Ir (×2); C to 1 Ir (×2)"}, "top": {"eV_against_the_top_on_the_structures_mesh": 0.0, "parting_C4–H6_Å": 1.5, "bonded": "C to 3 Ir (×2); C to 1 Ir (×2); H to 1 Ir"}, "after": {"eV_against_the_top_on_the_structures_mesh": -0.96, "parting_C4–H6_Å": 3.2, "bonded": "C to 3 Ir (×2); H to 1 Ir"}}, "at_the_top": {"bonds_to_the_slab_Å": {"C1–Ir(s)": [2.01, 2.01, 2.09], "C2–Ir(s)": [2.23], "H6–Ir(s)": [1.86], "C7–Ir(s)": [2.22], "C9–Ir(s)": [2.01, 2.01, 2.09]}, "own_bonds_Å": {"C1–C2": 1.44, "C2–H3": 1.09, "C2–C4": 1.47, "C4–H5": 1.1, "C4–C7": 1.47, "C7–H8": 1.09, "C7–C9": 1.44}, "bader_charge_e": -0.63, "bader_charges_e": {"C1": -0.36, "C2": -0.06, "H3": 0.07, "C4": -0.01, "H5": 0.06, "H6": 0.01, "C7": -0.06, "H8": 0.07, "C9": -0.36}, "work_function_eV": {"clean": 5.75, "with_it": 4.89}, "d_band_centre_of_the_bonded_atoms_when_clean_eV": -2.13, "largest_move_of_a_slab_atom_Å": 0.17, "wavenumbers_cm-1": "1330i 229 250 323 372 428 467 514 524 549 609 797 809 836 890 921 926 1035 1151 1173 1174 1261 1337 1357 3008 3054 3056", "structure_Å": "C1 0.00 0.00 1.32; C2 -0.94 -0.68 2.16; H3 -1.67 -0.07 2.72; C4 -0.84 -2.09 2.57; H5 -1.26 -2.33 3.55; H6 -1.94 -2.73 1.77; C7 0.33 -2.89 2.16; H8 0.49 -3.82 2.71; C9 1.40 -2.41 1.33; Ir(s) 1.45 -0.77 0.17; Ir(s) 0.02 1.62 0.13; Ir(s) -1.42 -0.77 -0.01; Ir(s) -2.69 -3.15 0.13; Ir(s) 0.01 -3.23 -0.01; Ir(s) 2.81 -3.19 0.13"}}, "run_times": ["a search for a fragment's poses with the learned potential PET-MAD (105 atoms): 713 s on 16 vCPUs (AMD EPYC).", "a search for a step's saddles with the learned potential PET-MAD (105 atoms): 1,435 s on 16 vCPUs (AMD EPYC).", "rev-vdW-DF2 search for a saddle and its ends in our DFT code, with the learned potential PET-MAD choosing the steps (105 atoms): 1,274 s on 16 vCPUs (AMD EPYC).", "rev-vdW-DF2 relaxation of a slab in our DFT code (96 atoms): 58 s on 16 vCPUs (AMD EPYC).", "rev-vdW-DF2 single point on a slab in our DFT code, with a search for lower electronic states, 3 runs (96 to 105 atoms): 30 to 635 s each on 16 vCPUs (AMD EPYC).", "r²SCAN+rVV10 single point on a slab in our DFT code, with a search for lower electronic states, 2 runs (96 to 105 atoms): 206 to 325 s each on 16 vCPUs (AMD EPYC).", "optB88-vdW single point on a slab in our DFT code, with a search for lower electronic states, 2 runs (96 to 105 atoms): 52 to 110 s each on 16 vCPUs (AMD EPYC).", "RPBE single point on a slab in our DFT code, with a search for lower electronic states, 2 runs (96 to 105 atoms): 39 to 85 s each on 16 vCPUs (AMD EPYC).", "searches for saddles and their ends with a learned potential, and not DFT (105 atoms): 12 s on one shared H100.", "rev-vdW-DF2 force constants of an adsorbate by finite differences in our DFT code, 2 runs (105 atoms): 688 to 1,056 s each on 16 vCPUs (AMD EPYC)."]}